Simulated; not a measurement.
{"formula": "Sr3(AsO4)2", "space_group": "R-3m", "property": "Seebeck coefficient against doping and temperature", "of": {"carriers": "holes"}, "method": {"name": "Boltzmann equation at a constant relaxation time, on HSE06's bands with spin–orbit coupling, as our own script fitted them to its levels and r²SCAN's", "program": "The DFT code and BoltzTraP2 26.3.1", "known_error": "In our only tests with gaps over 1 eV in r²SCAN, on three oxides and TiCoSb, whose gaps reach 2.2 eV, it fell short of all 14 measured coefficients, typically by a third."}, "notes": ["BoltzTraP2 interpolated the bands from 98 k-points that symmetry leaves distinct, and misses further points near the edges by about 1 meV.", "Each mass is that of one parabolic band with as many holes and the same conductivity or Seebeck coefficient.", "The values without an axis are for grains of all orientations side by side.", "While one sign of carrier conducts, the coefficient depends on how the relaxation time changes with energy, and not on its length. The second set of values has scattering in proportion to the density of states, which in doped crystals missed measurements by more, nearly always falling short, and sometimes had the wrong sign.", "Doping only moves the Fermi level in the static crystal's bands, which is crude at 10²¹ per cm³. Phonon drag and polarons are left out, and whether the crystal can be so doped or so heated isn't calculated.", "The remaining notes are on the crystal's structure and ground state.", "The gap in r²SCAN is typically 20 to 30% too narrow, by our tests."], "caution": "Some of these results are doubtful; see the notes after them.", "values": {"net_doping_per_cm3": [1e+18, 1e+19, 1e+20, 1e+21], "seebeck_coefficient_microvolt_per_K": {"300 K": [719, 521, 326, 152], "600 K": [811, 613, 415, 222], "900 K": [858, 659, 461, 265]}, "seebeck_coefficient_with_scattering_by_density_of_states_microvolt_per_K": {"300 K": [634, 436, 245, 89], "600 K": [743, 545, 348, 162], "900 K": [801, 602, 405, 211]}, "seebeck_coefficient_by_axis_microvolt_per_K": {"a": {"300 K": [745, 546, 351, 171], "600 K": [826, 628, 430, 234], "900 K": [870, 672, 474, 277]}, "c": {"300 K": [699, 501, 306, 134], "600 K": [795, 597, 399, 209], "900 K": [842, 643, 445, 250]}}, "conductivity_over_relaxation_time_1e18_per_ohm_m_s": {"300 K": [0.008, 0.08, 0.79, 7.2], "600 K": [0.0061, 0.061, 0.6, 5.7], "900 K": [0.0046, 0.046, 0.46, 4.3]}, "conductivity_over_relaxation_time_by_axis_1e18_per_ohm_m_s": {"a": {"300 K": [0.0053, 0.053, 0.54, 5.5], "600 K": [0.0048, 0.048, 0.48, 4.6], "900 K": [0.0038, 0.038, 0.38, 3.7]}, "c": {"300 K": [0.013, 0.13, 1.3, 11], "600 K": [0.0087, 0.087, 0.86, 7.7], "900 K": [0.0061, 0.061, 0.6, 5.7]}}, "fermi_level_below_the_valence_band_top_eV": {"300 K": [-0.15, -0.09, -0.02, 0.05], "600 K": [-0.36, -0.24, -0.12, 0.01], "900 K": [-0.61, -0.43, -0.25, -0.06]}, "conductivity_mass_in_electron_masses": {"300 K": [3.5, 3.5, 3.6, 3.9], "600 K": [4.6, 4.7, 4.7, 5.0], "900 K": [6.1, 6.2, 6.2, 6.5]}, "seebeck_mass_in_electron_masses": {"300 K": [5.7, 5.8, 5.8, 6.2], "600 K": [5.9, 5.9, 5.9, 5.8], "900 K": [5.6, 5.6, 5.6, 5.5]}, "highest_power_factor_over_relaxation_time_1e10_W_per_m_K2_s": {"300 K": 17, "600 K": 28, "900 K": 31}, "doping_at_that_power_factor_per_cm3": {"300 K": 1e+21, "600 K": 1e+21, "900 K": 1e+21}, "seebeck_coefficient_at_that_power_factor_microvolt_per_K": {"300 K": 152, "600 K": 222, "900 K": 265}, "gap_of_these_bands_eV": 6.14}, "structure": {"cell": {"a": 5.588, "c": 20.064}, "sites": [["Sr", "3a", 0, 0, 0], ["Sr", "6c", 0, 0, 0.2033], ["As", "6c", 0, 0, 0.4062], ["O", "6c", 0, 0, 0.3226], ["O", "18h", 0.1649, 0.8351, 0.5656]], "relaxed_in": "r²SCAN", "starting_structure": "a calculated one from the Materials Project"}, "ground_state": {"method": "r²SCAN", "program": "dft", "energy_above_hull_meV_per_atom": 0, "magnetic_order": "none"}, "notes_on_the_results": {"notes": ["The bands are r²SCAN's, corrected by a fit to HSE06's own levels at 35 k-points. Near the edges the fit misses a point that is left out of it by about 4 meV, on average.", "The bands have a gap of 6.14 eV, against a gap of 5.02 eV in r²SCAN with spin–orbit coupling.", "Within 0.3 eV of their top, the valence bands have maxima at the zone-boundary point k = (0, 0, 1.5) (one valley), at the zone-boundary point k = (0, 0, 1.5) (one valley, 0.01 eV lower), at Γ (one valley, 0.07 eV lower), at the zone-boundary point k = (0, 0, 1.5) (one valley, 0.09 eV lower) and further off at other points. Here k is in the reciprocal axes of the conventional cell. Valleys with a barrier of under 15 meV between them count as one.", "The highest power factor is sought among the dopings of 10¹⁷ to 10²¹ per cm³ that give the coefficient the carriers' own sign, and leave the Fermi level within 0.5 eV of the gap. At 300, 600 and 900 K it is still rising at one of those limits.", "The remaining notes are on the crystal's structure and ground state.", "Learned potentials relaxed some other structures of this formula and put them higher, and DFT didn't calculate them, so one may still be lower."]}, "run_times": {"this_property": ["r²SCAN+SOC single point with band energies, 4 runs (13 atoms, 4×4×4 k-mesh): from 7 s (bands at 5 k-points) to 14 s (bands at 80 k-points) on 16 vCPUs, summing to 45 s.", "Gaussian-process model of a hybrid's correction to the bands, 3 runs: 1 s each on 4 vCPUs (AMD EPYC), summing to 3 s.", "HSE06+SOC single point with band energies, 2 runs (13 atoms, 25 k-points, light settings): 64 s (bands at 12 k-points) and 3.6 min (bands at 18 k-points) on 16 vCPUs.", "BoltzTraP2, band interpolation and Boltzmann transport (13 atoms, 10 bands, 98 irreducible k-points): 5 s on 4 vCPUs (AMD EPYC).", "BoltzTraP2, band interpolation and search for valleys (13 atoms, 10 bands, 98 irreducible k-points): 3 s on 4 vCPUs (AMD EPYC).", "Together these used 88 vCPU-minutes."]}}